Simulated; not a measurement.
{"formula": "C2H6MnO6P2", "space_group": "P-1", "property": "infrared spectrum", "method": {"name": "r²SCAN+rVV10, from the harmonic vibrations at Γ and the Born charges, with those charges from Berry phases, and with the electronic permittivity in HSE06", "program": "dft", "known_error": "In our tests of r²SCAN on 200 measured infrared and Raman lines of 41 crystals, half of the frequencies were within 1.6% and nine in ten within 7%, soft ones worst, but no intensity was compared with a measurement; none of those tests was on a magnet."}, "notes": ["In our tests HSE06's electronic permittivity was 5% below the measured one in MnO, and 7 to 25% below PBEsol+U's in four oxides.", "By symmetry, the optical modes are 51Ag, seen in Raman spectra alone; and 48Au, seen in infrared spectra alone.", "Only a few kinds of bond are examined in naming a mode's motion, so it may also stretch others.", "The lines are at their harmonic, transverse frequencies. Stability away from Γ wasn't calculated. Intensities are areas, averaged over directions and for a mole of the formula as it's written. A relative one has the largest as 100, and is null where symmetry forbids the line. Only the main shares of the kinetic energy are given.", "The remaining notes are on the crystal's structure and ground state.", "Without a U, the gap in r²SCAN+rVV10 of a compound with moments on an open d shell can be several times too narrow.", "r²SCAN+rVV10 can choose the wrong magnetic order, or give one to a crystal that really has none."], "caution": "Some of these results are doubtful; see the notes after them.", "values": {"infrared_active_lines": 48, "strongest_line_cm-1": 2890, "its_intensity_km_per_mol": 5199, "total_intensity_km_per_mol": 12445, "highest_polar_longitudinal_frequency_cm-1": 3099, "lines": [{"frequency_cm-1": 77, "symmetry": "Ag", "relative_intensity": null, "raman_active": true, "kinetic_energy": "O 69%, P 20%", "motion": "turns C₂H₆P₂O₆ groups"}, {"frequency_cm-1": 83, "symmetry": "Au", "relative_intensity": 0, "raman_active": false, "kinetic_energy": "O 60%, C 20%"}, {"frequency_cm-1": 93, "symmetry": "Ag", "relative_intensity": null, "raman_active": true, "kinetic_energy": "O 72%, P 21%", "motion": "turns C₂H₆P₂O₆ groups"}, {"frequency_cm-1": 116, "symmetry": "Ag", "relative_intensity": null, "raman_active": true, "kinetic_energy": "Mn 44%, O 38%"}, {"frequency_cm-1": 117, "symmetry": "Au", "relative_intensity": 0, "raman_active": false, "kinetic_energy": "O 47%, C 26%"}, {"frequency_cm-1": 126, "symmetry": "Au", "relative_intensity": 0, "raman_active": false, "kinetic_energy": "O 76%", "motion": "bends C₂H₆P₂O₆ groups"}, {"frequency_cm-1": 133, "symmetry": "Ag", "relative_intensity": null, "raman_active": true, "kinetic_energy": "Mn 41%, O 28%"}, {"frequency_cm-1": 145, "symmetry": "Ag", "relative_intensity": null, "raman_active": true, "kinetic_energy": "O 57%, Mn 21%"}, {"frequency_cm-1": 146, "symmetry": "Au", "relative_intensity": 0, "raman_active": false, "kinetic_energy": "O 37%, C 23%, Mn 18%"}, {"frequency_cm-1": 151, "symmetry": "Au", "relative_intensity": 2, "raman_active": false, "kinetic_energy": "O 58%, Mn 31%"}, {"frequency_cm-1": 151, "symmetry": "Ag", "relative_intensity": null, "raman_active": true, "kinetic_energy": "O 55%, Mn 28%"}, {"frequency_cm-1": 161, "symmetry": "Ag", "relative_intensity": null, "raman_active": true, "kinetic_energy": "O 51%, Mn 20%, P 17%"}, {"frequency_cm-1": 176, "symmetry": "Au", "relative_intensity": 0, "raman_active": false, "kinetic_energy": "O 52%, C 20%", "motion": "bends C₂H₆P₂O₆ groups"}, {"frequency_cm-1": 182, "symmetry": "Au", "relative_intensity": 1, "raman_active": false, "kinetic_energy": "O 58%, C 24%", "motion": "bends C₂H₆P₂O₆ groups"}, {"frequency_cm-1": 185, "symmetry": "Ag", "relative_intensity": null, "raman_active": true, "kinetic_energy": "O 50%, Mn 30%"}, {"frequency_cm-1": 188, "symmetry": "Au", "relative_intensity": 1, "raman_active": false, "kinetic_energy": "O 40%, Mn 36%"}, {"frequency_cm-1": 189, "symmetry": "Ag", "relative_intensity": null, "raman_active": true, "kinetic_energy": "O 44%, Mn 31%"}, {"frequency_cm-1": 209, "symmetry": "Ag", "relative_intensity": null, "raman_active": true, "kinetic_energy": "O 50%, H 19%, C 17%", "motion": "bends C₂H₆P₂O₆ groups"}, {"frequency_cm-1": 220, "symmetry": "Au", "relative_intensity": 1, "raman_active": false, "kinetic_energy": "O 42%, Mn 29%, C 17%", "motion": "bends C₂H₆P₂O₆ groups"}, {"frequency_cm-1": 237, "symmetry": "Au", "relative_intensity": 0, "raman_active": false, "kinetic_energy": "O 43%, P 24%, C 22%", "motion": "shifts C₂H₆P₂O₆ groups"}, {"frequency_cm-1": 239, "symmetry": "Ag", "relative_intensity": null, "raman_active": true, "kinetic_energy": "O 67%", "motion": "turns C₂H₆P₂O₆ groups"}, {"frequency_cm-1": 252, "symmetry": "Ag", "relative_intensity": null, "raman_active": true, "kinetic_energy": "O 49%, P 16%"}, {"frequency_cm-1": 261, "symmetry": "Au", "relative_intensity": 4, "raman_active": false, "kinetic_energy": "O 62%, Mn 16%", "motion": "bends C₂H₆P₂O₆ groups"}, {"frequency_cm-1": 274, "symmetry": "Au", "relative_intensity": 2, "raman_active": false, "kinetic_energy": "Mn 51%, O 37%", "motion": "stretches Mn–O"}, {"frequency_cm-1": 283, "symmetry": "Ag", "relative_intensity": null, "raman_active": true, "kinetic_energy": "O 62%, Mn 19%", "motion": "bends C₂H₆P₂O₆ groups"}, {"frequency_cm-1": 293, "symmetry": "Ag", "relative_intensity": null, "raman_active": true, "kinetic_energy": "O 60%", "motion": "bends C₂H₆P₂O₆ groups"}, {"frequency_cm-1": 313, "symmetry": "Ag", "relative_intensity": null, "raman_active": true, "kinetic_energy": "O 66%", "motion": "bends C₂H₆P₂O₆ groups"}, {"frequency_cm-1": 319, "symmetry": "Au", "relative_intensity": 0, "raman_active": false, "kinetic_energy": "O 53%, C 24%, H 16%", "motion": "bends C₂H₆P₂O₆ groups"}, {"frequency_cm-1": 341, "symmetry": "Ag", "relative_intensity": null, "raman_active": true, "kinetic_energy": "O 61%, H 19%", "motion": "bends C₂H₆P₂O₆ groups"}, {"frequency_cm-1": 352, "symmetry": "Au", "relative_intensity": 0, "raman_active": false, "kinetic_energy": "O 63%", "motion": "bends C₂H₆P₂O₆ groups"}, {"frequency_cm-1": 352, "symmetry": "Ag", "relative_intensity": null, "raman_active": true, "kinetic_energy": "O 70%", "motion": "bends C₂H₆P₂O₆ groups"}, {"frequency_cm-1": 373, "symmetry": "Au", "relative_intensity": 0, "raman_active": false, "kinetic_energy": "O 67%, C 22%", "motion": "bends C₂H₆P₂O₆ groups"}, {"frequency_cm-1": 405, "symmetry": "Au", "relative_intensity": 0, "raman_active": false, "kinetic_energy": "O 62%, C 26%", "motion": "bends C₂H₆P₂O₆ groups"}, {"frequency_cm-1": 445, "symmetry": "Ag", "relative_intensity": null, "raman_active": true, "kinetic_energy": "O 72%, P 21%", "motion": "bends C₂H₆P₂O₆ groups"}, {"frequency_cm-1": 451, "symmetry": "Au", "relative_intensity": 3, "raman_active": false, "kinetic_energy": "O 62%, P 22%", "motion": "bends C₂H₆P₂O₆ groups"}, {"frequency_cm-1": 471, "symmetry": "Ag", "relative_intensity": null, "raman_active": true, "kinetic_energy": "O 68%, P 17%", "motion": "bends C₂H₆P₂O₆ groups"}, {"frequency_cm-1": 471, "symmetry": "Au", "relative_intensity": 3, "raman_active": false, "kinetic_energy": "O 55%, P 23%, C 15%", "motion": "bends C₂H₆P₂O₆ groups"}, {"frequency_cm-1": 477, "symmetry": "Au", "relative_intensity": 4, "raman_active": false, "kinetic_energy": "O 55%, P 24%", "motion": "bends C₂H₆P₂O₆ groups"}, {"frequency_cm-1": 482, "symmetry": "Ag", "relative_intensity": null, "raman_active": true, "kinetic_energy": "O 78%", "motion": "bends C₂H₆P₂O₆ groups"}, {"frequency_cm-1": 499, "symmetry": "Ag", "relative_intensity": null, "raman_active": true, "kinetic_energy": "O 78%", "motion": "bends C₂H₆P₂O₆ groups"}, {"frequency_cm-1": 499, "symmetry": "Au", "relative_intensity": 2, "raman_active": false, "kinetic_energy": "O 57%, P 22%", "motion": "bends C₂H₆P₂O₆ groups"}, {"frequency_cm-1": 507, "symmetry": "Au", "relative_intensity": 2, "raman_active": false, "kinetic_energy": "O 69%", "motion": "bends C₂H₆P₂O₆ groups"}, {"frequency_cm-1": 530, "symmetry": "Au", "relative_intensity": 1, "raman_active": false, "kinetic_energy": "O 67%, P 17%", "motion": "bends C₂H₆P₂O₆ groups"}, {"frequency_cm-1": 536, "symmetry": "Ag", "relative_intensity": null, "raman_active": true, "kinetic_energy": "O 48%, P 38%", "motion": "bends C₂H₆P₂O₆ groups"}, {"frequency_cm-1": 559, "symmetry": "Ag", "relative_intensity": null, "raman_active": true, "kinetic_energy": "O 49%, P 35%", "motion": "bends C₂H₆P₂O₆ groups"}, {"frequency_cm-1": 718, "symmetry": "Au", "relative_intensity": 0, "raman_active": false, "kinetic_energy": "H 76%, C 18%", "motion": "bends C₂H₆P₂O₆ groups"}, {"frequency_cm-1": 742, "symmetry": "Au", "relative_intensity": 1, "raman_active": false, "kinetic_energy": "H 79%, C 15%", "motion": "bends C₂H₆P₂O₆ groups"}, {"frequency_cm-1": 754, "symmetry": "Au", "relative_intensity": 2, "raman_active": false, "kinetic_energy": "C 44%, P 25%, O 17%", "motion": "stretches C–P"}, {"frequency_cm-1": 761, "symmetry": "Au", "relative_intensity": 1, "raman_active": false, "kinetic_energy": "C 46%, P 27%", "motion": "stretches C–P"}, {"frequency_cm-1": 787, "symmetry": "Ag", "relative_intensity": null, "raman_active": true, "kinetic_energy": "H 80%", "motion": "bends C₂H₆P₂O₆ groups"}, {"frequency_cm-1": 797, "symmetry": "Ag", "relative_intensity": null, "raman_active": true, "kinetic_energy": "C 46%, O 22%, H 21%", "motion": "stretches C–P"}, {"frequency_cm-1": 803, "symmetry": "Au", "relative_intensity": 2, "raman_active": false, "kinetic_energy": "H 94%", "motion": "bends C₂H₆P₂O₆ groups"}, {"frequency_cm-1": 810, "symmetry": "Ag", "relative_intensity": null, "raman_active": true, "kinetic_energy": "C 38%, H 35%", "motion": "stretches C–P"}, {"frequency_cm-1": 849, "symmetry": "Au", "relative_intensity": 4, "raman_active": false, "kinetic_energy": "H 87%", "motion": "bends C₂H₆P₂O₆ groups"}, {"frequency_cm-1": 852, "symmetry": "Ag", "relative_intensity": null, "raman_active": true, "kinetic_energy": "H 84%", "motion": "bends C₂H₆P₂O₆ groups"}, {"frequency_cm-1": 880, "symmetry": "Au", "relative_intensity": 7, "raman_active": false, "kinetic_energy": "O 61%, P 30%", "motion": "stretches P–O"}, {"frequency_cm-1": 883, "symmetry": "Ag", "relative_intensity": null, "raman_active": true, "kinetic_energy": "O 46%, P 26%, H 19%", "motion": "stretches P–O"}, {"frequency_cm-1": 894, "symmetry": "Ag", "relative_intensity": null, "raman_active": true, "kinetic_energy": "H 45%, C 28%, O 20%", "motion": "bends C₂H₆P₂O₆ groups"}, {"frequency_cm-1": 898, "symmetry": "Ag", "relative_intensity": null, "raman_active": true, "kinetic_energy": "H 53%, C 31%", "motion": "bends C₂H₆P₂O₆ groups"}, {"frequency_cm-1": 943, "symmetry": "Au", "relative_intensity": 6, "raman_active": false, "kinetic_energy": "O 70%, P 26%", "motion": "stretches P–O"}, {"frequency_cm-1": 973, "symmetry": "Ag", "relative_intensity": null, "raman_active": true, "kinetic_energy": "O 56%, P 31%", "motion": "stretches P–O"}, {"frequency_cm-1": 1020, "symmetry": "Au", "relative_intensity": 22, "raman_active": false, "kinetic_energy": "O 66%, P 31%", "motion": "stretches P–O symmetrically"}, {"frequency_cm-1": 1032, "symmetry": "Ag", "relative_intensity": null, "raman_active": true, "kinetic_energy": "C 79%, H 18%", "motion": "stretches C–C"}, {"frequency_cm-1": 1047, "symmetry": "Ag", "relative_intensity": null, "raman_active": true, "kinetic_energy": "C 56%, O 22%", "motion": "stretches C–C"}, {"frequency_cm-1": 1054, "symmetry": "Au", "relative_intensity": 2, "raman_active": false, "kinetic_energy": "O 65%, P 27%", "motion": "stretches P–O symmetrically"}, {"frequency_cm-1": 1063, "symmetry": "Ag", "relative_intensity": null, "raman_active": true, "kinetic_energy": "O 45%, P 26%, C 19%", "motion": "stretches P–O"}, {"frequency_cm-1": 1073, "symmetry": "Ag", "relative_intensity": null, "raman_active": true, "kinetic_energy": "O 60%, P 30%", "motion": "stretches P–O"}, {"frequency_cm-1": 1083, "symmetry": "Au", "relative_intensity": 12, "raman_active": false, "kinetic_energy": "O 47%, P 30%, H 23%", "motion": "stretches P–O antisymmetrically"}, {"frequency_cm-1": 1091, "symmetry": "Ag", "relative_intensity": null, "raman_active": true, "kinetic_energy": "O 56%, P 38%", "motion": "stretches P–O antisymmetrically"}, {"frequency_cm-1": 1104, "symmetry": "Au", "relative_intensity": 3, "raman_active": false, "kinetic_energy": "H 83%", "motion": "bends C₂H₆P₂O₆ groups"}, {"frequency_cm-1": 1112, "symmetry": "Au", "relative_intensity": 2, "raman_active": false, "kinetic_energy": "H 79%", "motion": "bends C₂H₆P₂O₆ groups"}, {"frequency_cm-1": 1166, "symmetry": "Ag", "relative_intensity": null, "raman_active": true, "kinetic_energy": "O 56%, P 39%", "motion": "stretches P–O antisymmetrically"}, {"frequency_cm-1": 1186, "symmetry": "Au", "relative_intensity": 20, "raman_active": false, "kinetic_energy": "O 52%, P 38%", "motion": "stretches P–O antisymmetrically"}, {"frequency_cm-1": 1198, "symmetry": "Au", "relative_intensity": 1, "raman_active": false, "kinetic_energy": "H 73%, C 23%", "motion": "bends C₂H₆P₂O₆ groups"}, {"frequency_cm-1": 1209, "symmetry": "Au", "relative_intensity": 1, "raman_active": false, "kinetic_energy": "H 73%, C 23%", "motion": "bends C₂H₆P₂O₆ groups"}, {"frequency_cm-1": 1271, "symmetry": "Ag", "relative_intensity": null, "raman_active": true, "kinetic_energy": "H 89%", "motion": "bends C₂H₆P₂O₆ groups"}, {"frequency_cm-1": 1279, "symmetry": "Au", "relative_intensity": 4, "raman_active": false, "kinetic_energy": "H 89%", "motion": "bends C₂H₆P₂O₆ groups"}, {"frequency_cm-1": 1295, "symmetry": "Ag", "relative_intensity": null, "raman_active": true, "kinetic_energy": "H 81%, C 18%", "motion": "bends C₂H₆P₂O₆ groups"}, {"frequency_cm-1": 1306, "symmetry": "Ag", "relative_intensity": null, "raman_active": true, "kinetic_energy": "H 79%, C 18%", "motion": "bends C₂H₆P₂O₆ groups"}, {"frequency_cm-1": 1317, "symmetry": "Ag", "relative_intensity": null, "raman_active": true, "kinetic_energy": "H 79%, C 19%", "motion": "bends C₂H₆P₂O₆ groups"}, {"frequency_cm-1": 1325, "symmetry": "Ag", "relative_intensity": null, "raman_active": true, "kinetic_energy": "H 63%, C 35%", "motion": "bends C₂H₆P₂O₆ groups"}, {"frequency_cm-1": 1342, "symmetry": "Au", "relative_intensity": 5, "raman_active": false, "kinetic_energy": "H 89%", "motion": "bends C₂H₆P₂O₆ groups"}, {"frequency_cm-1": 1354, "symmetry": "Ag", "relative_intensity": null, "raman_active": true, "kinetic_energy": "H 87%", "motion": "bends C₂H₆P₂O₆ groups"}, {"frequency_cm-1": 1414, "symmetry": "Ag", "relative_intensity": null, "raman_active": true, "kinetic_energy": "H 93%", "motion": "bends C₂H₆P₂O₆ groups"}, {"frequency_cm-1": 1434, "symmetry": "Au", "relative_intensity": 0, "raman_active": false, "kinetic_energy": "H 92%", "motion": "bends C₂H₆P₂O₆ groups"}, {"frequency_cm-1": 1450, "symmetry": "Ag", "relative_intensity": null, "raman_active": true, "kinetic_energy": "H 94%", "motion": "bends C₂H₆P₂O₆ groups"}, {"frequency_cm-1": 1456, "symmetry": "Au", "relative_intensity": 0, "raman_active": false, "kinetic_energy": "H 92%", "motion": "bends C₂H₆P₂O₆ groups"}, {"frequency_cm-1": 2888, "symmetry": "Ag", "relative_intensity": null, "raman_active": true, "kinetic_energy": "H 93%", "motion": "stretches O–H"}, {"frequency_cm-1": 2890, "symmetry": "Au", "relative_intensity": 100, "raman_active": false, "kinetic_energy": "H 93%", "motion": "stretches O–H"}, {"frequency_cm-1": 2950, "symmetry": "Au", "relative_intensity": 15, "raman_active": false, "kinetic_energy": "H 93%", "motion": "stretches O–H"}, {"frequency_cm-1": 2967, "symmetry": "Ag", "relative_intensity": null, "raman_active": true, "kinetic_energy": "H 93%", "motion": "stretches O–H"}, {"frequency_cm-1": 3022, "symmetry": "Ag", "relative_intensity": null, "raman_active": true, "kinetic_energy": "H 95%", "motion": "stretches C–H symmetrically"}, {"frequency_cm-1": 3035, "symmetry": "Ag", "relative_intensity": null, "raman_active": true, "kinetic_energy": "H 95%", "motion": "stretches C–H symmetrically"}, {"frequency_cm-1": 3035, "symmetry": "Au", "relative_intensity": 0, "raman_active": false, "kinetic_energy": "H 95%", "motion": "stretches C–H symmetrically"}, {"frequency_cm-1": 3047, "symmetry": "Au", "relative_intensity": 0, "raman_active": false, "kinetic_energy": "H 95%", "motion": "stretches C–H symmetrically"}, {"frequency_cm-1": 3077, "symmetry": "Ag", "relative_intensity": null, "raman_active": true, "kinetic_energy": "H 91%", "motion": "stretches C–H antisymmetrically"}, {"frequency_cm-1": 3083, "symmetry": "Ag", "relative_intensity": null, "raman_active": true, "kinetic_energy": "H 91%", "motion": "stretches C–H antisymmetrically"}, {"frequency_cm-1": 3096, "symmetry": "Au", "relative_intensity": 0, "raman_active": false, "kinetic_energy": "H 91%", "motion": "stretches C–H antisymmetrically"}, {"frequency_cm-1": 3099, "symmetry": "Au", "relative_intensity": 0, "raman_active": false, "kinetic_energy": "H 91%", "motion": "stretches C–H antisymmetrically"}]}, "structure": {"cell": {"a": 5.456, "b": 7.652, "c": 8.038, "alpha": 83.28, "beta": 75.62, "gamma": 80.56}, "sites": [["Mn", "2i", 0.2024, 0.2969, 0.4927], ["H", "2i", 0.0278, 0.8511, 0.7262], ["H", "2i", 0.1822, 0.3319, 0.9415], ["H", "2i", 0.2572, 0.4998, 0.0473], ["H", "2i", 0.2164, 0.9824, 0.0215], ["H", "2i", 0.2905, 0.6396, 0.3231], ["H", "2i", 0.4647, 0.8053, -0.0035], ["C", "2i", 0.1426, 0.4737, 0.9612], ["C", "2i", 0.4061, 0.9367, 0.0457], ["P", "2i", 0.2437, 0.588, 0.7525], ["P", "2i", 0.3664, 0.9111, 0.2758], ["O", "2i", 0.0916, 0.537, 0.6347], ["O", "2i", 0.1756, 0.7924, 0.7757], ["O", "2i", 0.1836, 0.7603, 0.333], ["O", "2i", 0.2145, 0.0809, 0.3486], ["O", "2i", 0.3854, 0.1563, 0.6745], ["O", "2i", 0.4667, 0.4503, 0.3085]], "relaxed_in": "r²SCAN+rVV10", "starting_structure": "a measured one from the Crystallography Open Database"}, "ground_state": {"method": "r²SCAN+rVV10", "program": "dft", "energy_above_hull_meV_per_atom": 34, "magnetic_order": "ferromagnetic", "kind_of_order_is_decided_in_this_method": false}, "notes_on_the_results": {"notes": ["The Born charges, as means over directions and each element's atoms, are 2.56 for Mn, 0.30 for H, −0.35 for C, 3.15 for P and −1.66 for O. A line's dipole needn't follow from the mean Born charges, since their principal values run from −0.11 to 1.81 for H, from −0.67 to −0.16 for C and from −2.77 to −0.90 for O.", "A proton lies in a short hydrogen bond, which harmonic vibrations describe poorly.", "The remaining notes are on the crystal's structure and ground state.", "The magnetic order is undecided, since the lowest states are too close to rank with confidence.", "The gap depends on the order: in r²SCAN+rVV10 and on the same k-points, another state, with opposed spins and no net moment, has a gap that is 0.14 eV wider."]}, "run_times": {"this_property": ["r²SCAN+rVV10 finite-difference Γ-point phonons with their ground state (34 atoms, 40 k-points, spin-polarised): 19 min on 16 vCPUs (Intel Xeon).", "r²SCAN+rVV10 single point with Berry-phase polarisation, 103 runs (34 atoms, 45 k-points, spin-polarised): 11 to 43 s each on 16 vCPUs, summing to 44 min.", "HSE06 single point (34 atoms, 12 k-points, spin-polarised): 43 s on 16 vCPUs (Intel Xeon).", "HSE06 DFPT permittivity and Born charges with their ground state (34 atoms, 12 k-points, further k-points of its own for the field's response, spin-polarised): 5.5 min on 32 vCPUs (Intel Xeon).", "Together these used 20 vCPU-hours."]}}